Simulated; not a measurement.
{"series": "β-hydride elimination, as the crystal changes (reaction: CH₂CH(CH₃)₂* → H* + CH₂C(CH₃)₂(g); face: (001)-2×1; cover of the other sites: none; site: the two atoms of one dimer; other atom's group: H)", "what_changes": "the crystal", "about": "These values are gathered from the members' own records, and the series may have further members that aren't given here. A pair of members is compared in the methods that have both. The methods disagree on it if two put it in opposite orders, each by more than any stated margin, and it's otherwise too close to tell if one is within that margin. Signs are counted likewise. A percentage is null where the mean size is within the margin. Agreement between methods doesn't show that they're right.", "quantities": [{"quantity": "the barrier from the lowest earlier minimum on the surface to the saddle, in eV", "methods_and_checks": ["Plane-wave PAW DFT on slabs in the DFT code, with no zero-point terms. A learned potential proposed the structures, r²SCAN+rVV10 converged them, and any other method is a single point on those. Too few measurements were found to check this sort of step. Against 2 barriers to ethylene's leaving from ethyl groups on Si(001), with and without Ge, with zero-point terms added and the lowest of our mechanisms for each, r²SCAN+rVV10 was off by 0.06 eV on average (3% of their mean size), and too high in 1. On the same structures the error was 0.17 eV (9%) in HSE06-D3(BJ), 0.16 eV (8%) in rev-vdW-DF2, 0.59 eV (31%) in RPBE. Both references rest on desorption peaks with an assumed prefactor, and are uncertain by about 15%. RPBE has no dispersion term, so can put a state that dispersion binds, as it does a large adsorbed molecule, far too high. The methods' agreement is therefore also counted without it."], "members": [{"member": "Ge, at the two atoms of one dimer (Ge–CH₂CH(CH₃)₂ and Ge–H)", "r²SCAN+rVV10": 1.38, "HSE06-D3(BJ)": 1.61, "rev-vdW-DF2": 1.35, "RPBE": 1.35}, {"member": "Si, at the two atoms of one dimer (Si–CH₂CH(CH₃)₂ and Si–H)", "note": "Its own record lists a doubt.", "r²SCAN+rVV10": 1.25, "HSE06-D3(BJ)": 1.46, "rev-vdW-DF2": 1.23, "RPBE": 1.25}], "agreement": {"margin": 0.03, "all methods but RPBE": {"on_each_member's_sign": {"agree": 2, "disagree": 0}, "on_each_pair's_order": {"agree": 1, "disagree": 0}}, "all methods": {"on_each_member's_sign": {"agree": 2, "disagree": 0}, "on_each_pair's_order": {"agree": 1, "disagree": 0}}, "HSE06-D3(BJ) against r²SCAN+rVV10": {"on_each_member's_sign": {"agree": 2, "disagree": 0}, "on_each_pair's_order": {"agree": 1, "disagree": 0}, "mean_difference": 0.22, "mean_absolute_difference_as_percent_of_the_mean_size": 16.7, "mean_absolute_difference_in_changes_between_members_as_percent_of_their_mean_size": 15.4}, "rev-vdW-DF2 against r²SCAN+rVV10": {"on_each_member's_sign": {"agree": 2, "disagree": 0}, "on_each_pair's_order": {"agree": 1, "disagree": 0}, "mean_difference": -0.025, "mean_absolute_difference_as_percent_of_the_mean_size": 1.9, "mean_absolute_difference_in_changes_between_members_as_percent_of_their_mean_size": 7.7}, "RPBE against r²SCAN+rVV10": {"on_each_member's_sign": {"agree": 2, "disagree": 0}, "on_each_pair's_order": {"agree": 1, "disagree": 0}, "mean_difference": -0.015, "mean_absolute_difference_as_percent_of_the_mean_size": 1.1, "mean_absolute_difference_in_changes_between_members_as_percent_of_their_mean_size": 23.1}}}, {"quantity": "the largest rise on the whole way from the reactants to the products, any desorption included, in eV", "methods_and_checks": ["Plane-wave PAW DFT on slabs in the DFT code, with no zero-point terms. A learned potential proposed the structures, r²SCAN+rVV10 converged them, and any other method is a single point on those. Too few measurements were found to check this sort of step. Against 2 barriers to ethylene's leaving from ethyl groups on Si(001), with and without Ge, with zero-point terms added and the lowest of our mechanisms for each, r²SCAN+rVV10 was off by 0.06 eV on average (3% of their mean size), and too high in 1. On the same structures the error was 0.17 eV (9%) in HSE06-D3(BJ), 0.16 eV (8%) in rev-vdW-DF2, 0.59 eV (31%) in RPBE. Both references rest on desorption peaks with an assumed prefactor, and are uncertain by about 15%. RPBE has no dispersion term, so can put a state that dispersion binds, as it does a large adsorbed molecule, far too high. The methods' agreement is therefore also counted without it."], "members": [{"member": "Ge, at the two atoms of one dimer (Ge–CH₂CH(CH₃)₂ and Ge–H)", "r²SCAN+rVV10": 1.79, "HSE06-D3(BJ)": 1.96, "rev-vdW-DF2": 1.59, "RPBE": 1.35}, {"member": "Si, at the two atoms of one dimer (Si–CH₂CH(CH₃)₂ and Si–H)", "note": "Its own record lists a doubt.", "r²SCAN+rVV10": 1.7, "HSE06-D3(BJ)": 1.91, "rev-vdW-DF2": 1.82, "RPBE": 1.25}], "agreement": {"margin": 0.03, "all methods but RPBE": {"on_each_member's_sign": {"agree": 2, "disagree": 0}, "on_each_pair's_order": {"agree": 0, "disagree": 1}}, "all methods": {"on_each_member's_sign": {"agree": 2, "disagree": 0}, "on_each_pair's_order": {"agree": 0, "disagree": 1}}, "HSE06-D3(BJ) against r²SCAN+rVV10": {"on_each_member's_sign": {"agree": 2, "disagree": 0}, "on_each_pair's_order": {"agree": 1, "disagree": 0}, "mean_difference": 0.19, "mean_absolute_difference_as_percent_of_the_mean_size": 10.9, "mean_absolute_difference_in_changes_between_members_as_percent_of_their_mean_size": 44.4}, "rev-vdW-DF2 against r²SCAN+rVV10": {"on_each_member's_sign": {"agree": 2, "disagree": 0}, "on_each_pair's_order": {"agree": 0, "disagree": 1}, "mean_difference": -0.04, "mean_absolute_difference_as_percent_of_the_mean_size": 9.2, "mean_absolute_difference_in_changes_between_members_as_percent_of_their_mean_size": 355.6}, "RPBE against r²SCAN+rVV10": {"on_each_member's_sign": {"agree": 2, "disagree": 0}, "on_each_pair's_order": {"agree": 1, "disagree": 0}, "mean_difference": -0.445, "mean_absolute_difference_as_percent_of_the_mean_size": 25.5, "mean_absolute_difference_in_changes_between_members_as_percent_of_their_mean_size": 11.1}}}, {"quantity": "the reaction energy, in eV", "methods_and_checks": ["Plane-wave PAW DFT on slabs in the DFT code, with no zero-point terms. A learned potential proposed the structures, r²SCAN+rVV10 converged them, and any other method is a single point on those. Too few measurements were found to check this sort of step. Against 2 barriers to ethylene's leaving from ethyl groups on Si(001), with and without Ge, with zero-point terms added and the lowest of our mechanisms for each, r²SCAN+rVV10 was off by 0.06 eV on average (3% of their mean size), and too high in 1. On the same structures the error was 0.17 eV (9%) in HSE06-D3(BJ), 0.16 eV (8%) in rev-vdW-DF2, 0.59 eV (31%) in RPBE. Both references rest on desorption peaks with an assumed prefactor, and are uncertain by about 15%. RPBE has no dispersion term, so can put a state that dispersion binds, as it does a large adsorbed molecule, far too high. The methods' agreement is therefore also counted without it."], "members": [{"member": "Ge, at the two atoms of one dimer (Ge–CH₂CH(CH₃)₂ and Ge–H)", "r²SCAN+rVV10": 1.44, "HSE06-D3(BJ)": 1.59, "rev-vdW-DF2": 1.32, "RPBE": 0.56}, {"member": "Si, at the two atoms of one dimer (Si–CH₂CH(CH₃)₂ and Si–H)", "note": "Its own record lists a doubt.", "r²SCAN+rVV10": 1.55, "HSE06-D3(BJ)": 1.7, "rev-vdW-DF2": 1.45, "RPBE": 0.69}], "agreement": {"margin": 0.03, "all methods but RPBE": {"on_each_member's_sign": {"agree": 2, "disagree": 0}, "on_each_pair's_order": {"agree": 1, "disagree": 0}}, "all methods": {"on_each_member's_sign": {"agree": 2, "disagree": 0}, "on_each_pair's_order": {"agree": 1, "disagree": 0}}, "HSE06-D3(BJ) against r²SCAN+rVV10": {"on_each_member's_sign": {"agree": 2, "disagree": 0}, "on_each_pair's_order": {"agree": 1, "disagree": 0}, "mean_difference": 0.15, "mean_absolute_difference_as_percent_of_the_mean_size": 10.0, "mean_absolute_difference_in_changes_between_members_as_percent_of_their_mean_size": 0.0}, "rev-vdW-DF2 against r²SCAN+rVV10": {"on_each_member's_sign": {"agree": 2, "disagree": 0}, "on_each_pair's_order": {"agree": 1, "disagree": 0}, "mean_difference": -0.11, "mean_absolute_difference_as_percent_of_the_mean_size": 7.4, "mean_absolute_difference_in_changes_between_members_as_percent_of_their_mean_size": 18.2}, "RPBE against r²SCAN+rVV10": {"on_each_member's_sign": {"agree": 2, "disagree": 0}, "on_each_pair's_order": {"agree": 1, "disagree": 0}, "mean_difference": -0.87, "mean_absolute_difference_as_percent_of_the_mean_size": 58.2, "mean_absolute_difference_in_changes_between_members_as_percent_of_their_mean_size": 18.2}}}]}